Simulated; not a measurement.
{"series": "Ions by the loss of Me from InMe3L (L neutral), in the gas", "what_changes": "the ligand L", "about": "These values are gathered from the members' own records, and the series may have further members that aren't given here. A pair of members is compared in the methods that have both. The methods disagree on it if two put it in opposite orders, each by more than any stated margin, and it's otherwise too close to tell if one is within that margin. Signs are counted likewise. A percentage is null where the mean size is within the margin. Agreement between methods doesn't show that they're right.", "quantities": [{"quantity": "the threshold at 0 K of dissociative attachment, with the electron on what is lost, in eV"}, {"quantity": "the threshold at 0 K of dissociative ionisation, in eV", "methods_and_checks": ["A threshold is the least energy that an electron has to bring for the parts at rest, with no barrier or resonance calculated, and a negative one means that the step gives out energy. Single points in PySCF, in a triple-zeta basis with diffuse functions (quadruple zeta for CCSD(T)), on ωB97X-D3(BJ) structures, with a shared spin–orbit shift and, unless the value is vertical, zero-point energy. A member may never have been made. Each ion has the lowest form that any start reached. Other isomers weren't searched for, and may lie lower. The check that follows covers only the members that are marked as within it. On 16 measured thresholds of dissociative ionisation (of halomethanes, three hydrides and three carbonyls), ωB97M-V is off by a mean of 0.25 eV (2.1%), which passes the limit of 3% that was set beforehand, as do its trends."], "members": [{"member": "e⁻ + InMe3(C2H4) → InMe2(C2H4)⁺ + CH3 + 2 e⁻ (L = C2H4, ethylene)", "ωB97M-V": 8.18, "PBE0-D3(BJ)": 8.02, "r²SCAN-D4": 7.93, "B2GP-PLYP-D3(BJ)": 8.05, "CCSD(T)": 8.2}, {"member": "e⁻ + InMe3(CO) → InMe2(CO)⁺ + CH3 + 2 e⁻ (L = CO, carbonyl)", "ωB97M-V": 8.36, "PBE0-D3(BJ)": 8.21, "r²SCAN-D4": 8.11, "B2GP-PLYP-D3(BJ)": 8.22, "CCSD(T)": 8.38}, {"member": "e⁻ + InMe3(PH3) → InMe2(PH3)⁺ + CH3 + 2 e⁻ (L = PH3, phosphine)", "ωB97M-V": 8.05, "PBE0-D3(BJ)": 7.88, "r²SCAN-D4": 7.79, "B2GP-PLYP-D3(BJ)": 7.91, "CCSD(T)": 8.06}, {"member": "e⁻ + InMe3(PMe3) → InMe2(PMe3)⁺ + CH3 + 2 e⁻ (L = PMe3, trimethylphosphine)", "ωB97M-V": 7.6, "PBE0-D3(BJ)": 7.43, "r²SCAN-D4": 7.34, "B2GP-PLYP-D3(BJ)": 7.48}, {"member": "e⁻ + InMe3(NH3) → InMe2(NH3)⁺ + CH3 + 2 e⁻ (L = NH3, ammine)", "ωB97M-V": 7.89, "PBE0-D3(BJ)": 7.74, "r²SCAN-D4": 7.64, "B2GP-PLYP-D3(BJ)": 7.77, "CCSD(T)": 7.91}, {"member": "e⁻ + InMe3(NHMe2) → InMe2(NHMe2)⁺ + CH3 + 2 e⁻ (L = NHMe2, dimethylamine)", "ωB97M-V": 7.81, "PBE0-D3(BJ)": 7.65, "r²SCAN-D4": 7.56, "B2GP-PLYP-D3(BJ)": 7.67, "CCSD(T)": 7.81}, {"member": "e⁻ + InMe3(NMe3) → InMe2(NMe3)⁺ + CH3 + 2 e⁻ (L = NMe3, trimethylamine)", "ωB97M-V": 7.8, "PBE0-D3(BJ)": 7.64, "r²SCAN-D4": 7.55, "B2GP-PLYP-D3(BJ)": 7.65}, {"member": "e⁻ + InMe3(py) → InMe2(py)⁺ + CH3 + 2 e⁻ (L = py, pyridine)", "ωB97M-V": 7.56, "PBE0-D3(BJ)": 7.41, "r²SCAN-D4": 7.33, "B2GP-PLYP-D3(BJ)": 7.43}, {"member": "e⁻ + InMe3(NCMe) → InMe2(NCMe)⁺ + CH3 + 2 e⁻ (L = NCMe, acetonitrile)", "ωB97M-V": 7.61, "PBE0-D3(BJ)": 7.46, "r²SCAN-D4": 7.36, "B2GP-PLYP-D3(BJ)": 7.5, "CCSD(T)": 7.65}, {"member": "e⁻ + InMe3(OH2) → InMe2(OH2)⁺ + CH3 + 2 e⁻ (L = OH2, aqua)", "ωB97M-V": 7.96, "PBE0-D3(BJ)": 7.83, "r²SCAN-D4": 7.74, "B2GP-PLYP-D3(BJ)": 7.84, "CCSD(T)": 7.98}, {"member": "e⁻ + InMe3(OMe2) → InMe2(OMe2)⁺ + CH3 + 2 e⁻ (L = OMe2, dimethyl ether)", "ωB97M-V": 7.86, "PBE0-D3(BJ)": 7.72, "r²SCAN-D4": 7.63, "B2GP-PLYP-D3(BJ)": 7.72, "CCSD(T)": 7.87}, {"member": "e⁻ + InMe3(thf) → InMe2(thf)⁺ + CH3 + 2 e⁻ (L = thf, tetrahydrofuran)", "ωB97M-V": 7.69, "PBE0-D3(BJ)": 7.53, "r²SCAN-D4": 7.42, "B2GP-PLYP-D3(BJ)": 7.54}, {"member": "e⁻ + InMe3(SMe2) → InMe2(SMe2)⁺ + CH3 + 2 e⁻ (L = SMe2, dimethyl sulfide)", "ωB97M-V": 7.87, "PBE0-D3(BJ)": 7.69, "r²SCAN-D4": 7.6, "B2GP-PLYP-D3(BJ)": 7.73, "CCSD(T)": 7.89}], "agreement": {"margin": 0.05, "all methods": {"on_each_member's_sign": {"agree": 13, "disagree": 0}, "on_each_pair's_order": {"agree": 66, "disagree": 0, "too_close_to_tell": 12}}, "PBE0-D3(BJ) against ωB97M-V": {"on_each_member's_sign": {"agree": 13, "disagree": 0}, "on_each_pair's_order": {"agree": 67, "disagree": 0, "too_close_to_tell": 11}, "mean_difference": -0.156, "mean_absolute_difference_as_percent_of_the_mean_size": 2.0, "mean_absolute_difference_in_changes_between_members_as_percent_of_their_mean_size": 5.6}, "r²SCAN-D4 against ωB97M-V": {"on_each_member's_sign": {"agree": 13, "disagree": 0}, "on_each_pair's_order": {"agree": 67, "disagree": 0, "too_close_to_tell": 11}, "mean_difference": -0.249, "mean_absolute_difference_as_percent_of_the_mean_size": 3.2, "mean_absolute_difference_in_changes_between_members_as_percent_of_their_mean_size": 6.2}, "B2GP-PLYP-D3(BJ) against ωB97M-V": {"on_each_member's_sign": {"agree": 13, "disagree": 0}, "on_each_pair's_order": {"agree": 69, "disagree": 0, "too_close_to_tell": 9}, "mean_difference": -0.133, "mean_absolute_difference_as_percent_of_the_mean_size": 1.7, "mean_absolute_difference_in_changes_between_members_as_percent_of_their_mean_size": 5.3}, "CCSD(T) against ωB97M-V": {"on_each_member's_sign": {"agree": 9, "disagree": 0}, "on_each_pair's_order": {"agree": 32, "disagree": 0, "too_close_to_tell": 4}, "mean_difference": 0.0178, "mean_absolute_difference_as_percent_of_the_mean_size": 0.2, "mean_absolute_difference_in_changes_between_members_as_percent_of_their_mean_size": 4.6}}}, {"quantity": "the threshold at 0 K of dissociative attachment, with the electron on what remains, in eV"}]}